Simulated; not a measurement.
{"reaction": "Si(OtBu)4 → Si(OH)(OtBu)3 + Me2C=CH2", "what": "Loss of an alkene from OtBu in tetrakis(tert-butoxy)silane, in the gas", "ligands": {"OtBu": "tert-butoxo", "OH": "hydroxo"}, "about": "Each species is calculated as one uncharged molecule in vacuum, in its lowest form found, whatever its form in a real solid, liquid or vapour. Molecules are chosen to fill series, and some have never been made.", "series": ["Loss of an alkene from OtBu in M(OtBu)4, in the gas", "Loss of an alkene from X in SiX4, in the gas", "Loss of an alkene from OtBu in Si(OtBu)Z3, in the gas"], "method": {"program": "The DFT code, in Gaussian basis sets, with all electrons and scalar relativity (X2C).", "structures": "Shapes, conformers and spins were searched with the learned potential OrbMol-v2. The lowest few of each spin were then relaxed in PBE0-D3(BJ), which also gave the harmonic vibrations. That used x2c-TZVPPall on C and H, and the energies' basis on other atoms.", "energies": "Single points on those structures, each with a search for lower electronic states, in x2c-TZVPPall (quadruple zeta from K on) with added diffuse functions, and with no counterpoise correction. Open shells are unrestricted, and so is a singlet where that lowers it. Each species has the spin that is lowest in ωB97M-V, which is the main method. ωB97M(2) is a double hybrid.", "thermal_terms": "An ideal gas at 1 bar, of rigid rotors with PBE0-D3(BJ)'s unscaled harmonic vibrations. The entropy of modes under about 100 cm⁻¹ is damped by Grimme's formula. Only one conformer counts, so entropies and free energies of floppy molecules are rough. All the methods share these terms, and the spin–orbit shift.", "charges_and_bond_orders": "Intrinsic charges and spin populations come from the DFT code's own form of intrinsic atomic orbitals, and bond orders are Wiberg–Mayer indices in similar orbitals.", "spin_orbit_coupling": "Only degenerate radicals' first-order lowering is counted, from their PBE0 orbitals, or for a free atom from the DFT code's built-in PBE atom."}, "check_against_measurements": "This kind of step is unchecked, as the check had no such case. On 16 measured enthalpies of reductive elimination (of H2, CH4, SiH4 or a halogen, mostly from groups 13 and 14), ωB97M-V is off by a mean of 11 kJ/mol (3.7%), and passes the marks that were set beforehand.", "check_of_the_search": "Of 139 random reactions that were searched again, with 2.5 times the effort and other random starts, 0 of 263 species and 2 of 32 saddles came out over 4 kJ/mol lower. The largest fall in a barrier was 41 kJ/mol (13%). The reaction enthalpies moved by a mean of 0.1 kJ/mol (0.04%). That leaves out 1 whose repeat hadn't ended.", "products_less_reactants": {"enthalpy_at_298_K_kJ_per_mol": {"ωB97M-V": 70.5, "PBE0-D3(BJ)": 70.9, "r²SCAN-D4": 67.4, "ωB97M(2)": 68.9}, "agreement": "The 4 values agree on its sign. They span 3 kJ/mol, or 5% of ωB97M-V's.", "its_parts_kJ_per_mol": {"ωB97M-V electronic energy": 80.0, "spin–orbit shift": 0.0, "PBE0-D3(BJ) zero-point energy": -11.8, "heating to 298 K": 2.2}, "PBE0-D3(BJ)_entropy_at_298_K_J_per_mol_K": 210, "ωB97M-V_Gibbs_energy_at_1_bar_kJ_per_mol": {"298 K": 8, "500 K": -37, "700 K": -82}, "D3(BJ)_dispersion's_part_of_PBE0's_value_kJ_per_mol": 26.8}, "barrier": {"path": "One step, in the reactant's spin, in which a hydrogen moves from the alkyl group's second carbon to the ligand's donor atom, whose bond to that group breaks. No other mechanism was searched, and one may be faster.", "search": "It's the lowest found in 48 tries with the learned potential OrbMol-v2, refined in PBE0-D3(BJ). Only the potential's own saddle, which lies close by, was followed downhill to both sides.", "check_against_measurements": "This kind of step is unchecked, as the check had no such case. A check on 9 measured activation energies (of β-hydride elimination from alkyls of B, Al and Ga, and of the decay of SiH4, Si2H6 and GeH4) missed its marks, as only 5 gave a saddle in PBE0. With ωB97M-V added for such saddles, 9 of the same cases give one, and ωB97M-V is off by a mean of 10 kJ/mol (6.3%), and most on Si2H6, whose saddle lies under its products. Its changes between like molecules are 83% off, and too few are clear for a verdict.", "from_the_separate_reactants_to_the_saddle_without_tunnelling": {"enthalpy_at_298_K_kJ_per_mol": {"ωB97M-V": 231.7, "PBE0-D3(BJ)": 224.9, "r²SCAN-D4": 208.9, "ωB97M(2)": 234.6}, "agreement": "The 4 values agree on its sign. They span 26 kJ/mol, or 11% of ωB97M-V's.", "its_parts_kJ_per_mol": {"ωB97M-V electronic energy": 250.9, "spin–orbit shift": 0.0, "PBE0-D3(BJ) zero-point energy": -20.4, "heating to 298 K": 1.2}, "PBE0-D3(BJ)_entropy_at_298_K_J_per_mol_K": 25, "ωB97M-V_Gibbs_energy_at_1_bar_kJ_per_mol": {"298 K": 224, "500 K": 220, "700 K": 215}, "D3(BJ)_dispersion's_part_of_PBE0's_value_kJ_per_mol": 0.6}, "saddle_in_PBE0-D3(BJ)": {"imaginary_wavenumber_cm⁻¹": 1362, "breaking": [{"bond": "C–H", "length_Å": 1.245, "order": 0.52}, {"bond": "O–C", "length_Å": 2.216, "order": 0.21}], "forming": [{"bond": "O–H", "length_Å": 1.43, "order": 0.23}], "moving_hydrogen's_intrinsic_charge_e": 0.33, "centre's_intrinsic_charge_e": 1.73, "atoms_Å": "Si 0.000 0.000 0.000; C 2.103 1.880 2.554; C 2.062 2.435 1.184; C 3.189 2.390 0.340; C 0.875 3.228 0.797; O 1.488 0.513 0.242; H 1.143 1.441 2.823; H 2.311 2.716 3.234; H 2.896 1.144 2.664; H 3.230 3.095 -0.482; H 4.138 2.099 0.778; H 2.603 1.362 -0.044; H 0.999 4.223 1.244; H 0.804 3.347 -0.282; H -0.043 2.789 1.182; C -1.321 2.095 -3.055; C -0.782 0.763 -2.556; C 0.655 0.572 -3.022; C -1.659 -0.380 -3.049; O -0.856 0.820 -1.137; H -0.697 2.915 -2.694; H -2.337 2.249 -2.688; H -1.336 2.126 -4.146; H 1.055 -0.378 -2.664; H 0.703 0.576 -4.112; H 1.290 1.374 -2.642; H -1.301 -1.327 -2.645; H -1.651 -0.432 -4.140; H -2.689 -0.230 -2.719; C 0.909 -2.601 1.518; C 0.705 -2.671 0.010; C 2.047 -2.640 -0.708; C -0.067 -3.927 -0.359; O -0.088 -1.578 -0.445; H 1.449 -1.691 1.788; H 1.485 -3.462 1.863; H -0.052 -2.598 2.035; H 2.571 -1.712 -0.475; H 2.668 -3.485 -0.406; H 1.895 -2.693 -1.788; H -0.239 -3.958 -1.436; H -1.036 -3.937 0.143; H 0.485 -4.823 -0.068; C -2.878 -0.897 0.993; C -2.179 0.234 1.734; C -2.818 1.570 1.380; C -2.248 -0.004 3.234; O -0.793 0.291 1.412; H -2.827 -0.746 -0.086; H -2.412 -1.855 1.224; H -3.929 -0.942 1.286; H -2.708 1.767 0.314; H -2.336 2.378 1.937; H -3.880 1.571 1.633; H -1.723 0.792 3.765; H -1.774 -0.954 3.487; H -3.283 -0.028 3.579"}}, "rates": {"method": "Transition-state theory for this one path, with no tunnelling or recrossing. It's capped where the step or its reverse would outrun the collisions of hard spheres 5 Å across. It's the forward rate alone, in the high-pressure limit, so a small molecule at a reactor's pressure can be far slower, and a surface far faster. The rates aren't checked against measurements, and an error of 10 kJ/mol changes one 8-fold at 300 °C. The methods share their entropies, whose error can be tenfold too, and isn't in the spread.", "200 °C": {"log10_of_the_rate_per_s": {"ωB97M-V": -11.3, "PBE0-D3(BJ)": -10.6, "r²SCAN-D4": -8.8, "ωB97M(2)": -11.6}, "spread_across_methods_in_powers_of_ten": 2.8, "in_ωB97M-V": {"set_by": "the saddle", "ΔH_kJ_per_mol": 232, "log10_of_the_prefactor_of_exp(−ΔH/RT)_per_s": 14.3}}, "300 °C": {"log10_of_the_rate_per_s": {"ωB97M-V": -6.8, "PBE0-D3(BJ)": -6.2, "r²SCAN-D4": -4.7, "ωB97M(2)": -7.1}, "spread_across_methods_in_powers_of_ten": 2.3, "in_ωB97M-V": {"set_by": "the saddle", "ΔH_kJ_per_mol": 232, "log10_of_the_prefactor_of_exp(−ΔH/RT)_per_s": 14.4}}, "400 °C": {"log10_of_the_rate_per_s": {"ωB97M-V": -3.6, "PBE0-D3(BJ)": -3.1, "r²SCAN-D4": -1.8, "ωB97M(2)": -3.8}, "spread_across_methods_in_powers_of_ten": 2.0, "in_ωB97M-V": {"set_by": "the saddle", "ΔH_kJ_per_mol": 232, "log10_of_the_prefactor_of_exp(−ΔH/RT)_per_s": 14.4}}}, "species": [{"species": "Si(OtBu)4", "name": "tetrakis(tert-butoxy)silane", "formula": "C16H36O4Si", "spin": "singlet", "starts_relaxed": {"by the learned potential": 48, "by DFT, until clearly higher": 2}, "in_PBE0-D3(BJ)": {"bonds_to_the_centre": [{"ligand": "OtBu", "count": 4, "distances_Å": {"Si–O": 1.625}, "bond_order": 0.78, "relaxed_force_constant_N_per_m": 480, "ligand's_intrinsic_charge_e": -0.44}], "angles_degrees": {"O–Si–O": [107, 114]}, "centre's_charge_e": {"intrinsic": 1.76, "Bader": 3.28}, "dipole_moment_D": 0.0, "highest_filled_level_eV": -7.63, "orbital_gap_eV": 7.39, "zero_point_energy_kJ_per_mol": 1333.4, "entropy_at_298_K_J_per_mol_K": 717, "strongest_harmonic_infrared_bands_[cm⁻¹,km/mol]": [[1079, 391], [1093, 801], [1223, 494], [1392, 151], [3138, 296]], "atoms_Å": "Si 0.000 0.000 0.000; C 2.103 1.536 2.306; C 2.009 1.748 0.802; C 3.388 1.969 0.206; C 1.099 2.925 0.482; O 1.516 0.547 0.204; H 1.117 1.329 2.720; H 2.514 2.422 2.794; H 2.757 0.689 2.524; H 3.857 2.858 0.633; H 4.027 1.108 0.408; H 3.317 2.098 -0.875; H 1.508 3.842 0.911; H 1.009 3.059 -0.596; H 0.101 2.769 0.894; C -1.344 2.018 -3.086; C -0.745 0.716 -2.582; C 0.705 0.594 -3.024; C -1.558 -0.472 -3.074; O -0.840 0.772 -1.157; H -0.771 2.868 -2.711; H -2.373 2.118 -2.738; H -1.341 2.049 -4.177; H 1.149 -0.331 -2.655; H 0.766 0.593 -4.114; H 1.294 1.432 -2.647; H -1.153 -1.400 -2.669; H -1.541 -0.524 -4.164; H -2.596 -0.376 -2.751; C 1.040 -2.539 1.571; C 0.914 -2.626 0.057; C 2.284 -2.554 -0.600; C 0.196 -3.905 -0.341; O 0.111 -1.558 -0.448; H 1.541 -1.617 1.868; H 1.622 -3.382 1.948; H 0.055 -2.562 2.041; H 2.773 -1.613 -0.351; H 2.914 -3.380 -0.266; H 2.182 -2.616 -1.685; H 0.077 -3.947 -1.424; H -0.795 -3.941 0.115; H 0.760 -4.782 -0.018; C -2.844 -0.981 0.971; C -2.177 0.162 1.723; C -2.829 1.490 1.369; C -2.241 -0.083 3.220; O -0.787 0.238 1.402; H -2.791 -0.822 -0.107; H -2.358 -1.929 1.203; H -3.896 -1.053 1.255; H -2.737 1.683 0.300; H -2.343 2.302 1.912; H -3.888 1.482 1.637; H -1.731 0.721 3.754; H -1.752 -1.025 3.472; H -3.277 -0.126 3.562"}}, {"species": "Si(OH)(OtBu)3", "name": "tris(tert-butoxy)(hydroxy)silane", "formula": "C12H28O4Si", "spin": "singlet", "starts_relaxed": {"by the learned potential": 48, "by DFT, until clearly higher": 2}, "in_PBE0-D3(BJ)": {"bonds_to_the_centre": [{"ligand": "OH", "count": 1, "distances_Å": {"Si–O": 1.639}, "bond_order": 0.77, "relaxed_force_constant_N_per_m": 472, "ligand's_intrinsic_charge_e": -0.46}, {"ligand": "OtBu", "count": 3, "distances_Å": {"Si–O": 1.623}, "bond_order": 0.78, "relaxed_force_constant_N_per_m": 485, "ligand's_intrinsic_charge_e": -0.44}], "angles_degrees": {"O–Si–O": [105, 107, 108, 114, 115]}, "centre's_charge_e": {"intrinsic": 1.78, "Bader": 3.28}, "dipole_moment_D": 0.44, "highest_filled_level_eV": -7.74, "orbital_gap_eV": 7.48, "zero_point_energy_kJ_per_mol": 1038.4, "entropy_at_298_K_J_per_mol_K": 638, "strongest_harmonic_infrared_bands_[cm⁻¹,km/mol]": [[884, 194], [1089, 345], [1099, 472], [1222, 333], [3138, 238]], "atoms_Å": "Si 0.000 0.000 0.000; O -0.247 -1.036 -1.246; H 0.139 -0.768 -2.079; C -2.953 2.568 -0.292; C -2.403 1.340 0.413; C -2.469 1.514 1.922; C -3.161 0.095 -0.022; O -1.028 1.255 0.025; H -3.999 2.730 -0.025; H -2.884 2.447 -1.374; H -2.381 3.453 -0.007; H -3.505 1.619 2.251; H -2.027 0.652 2.422; H -1.921 2.409 2.222; H -2.773 -0.791 0.482; H -4.219 0.194 0.228; H -3.070 -0.053 -1.098; C 0.235 -2.096 3.307; C 0.250 -2.118 1.788; C 1.658 -2.375 1.276; C -0.715 -3.166 1.257; O -0.213 -0.828 1.379; H 0.910 -1.325 3.682; H -0.771 -1.878 3.670; H 0.549 -3.060 3.711; H 2.345 -1.605 1.633; H 1.682 -2.378 0.185; H 2.014 -3.344 1.629; H -0.417 -4.164 1.586; H -0.734 -3.147 0.167; H -1.723 -2.971 1.627; C 1.768 2.973 -0.349; C 2.164 1.700 0.383; C 3.648 1.425 0.216; C 1.805 1.795 1.859; O 1.493 0.596 -0.231; H 2.018 2.889 -1.408; H 0.695 3.143 -0.259; H 2.298 3.833 0.064; H 3.894 1.320 -0.841; H 4.241 2.240 0.634; H 3.922 0.499 0.725; H 2.063 0.871 2.379; H 0.738 1.978 1.990; H 2.352 2.617 2.325"}}, {"species": "Me2C=CH2", "name": "isobutene", "formula": "C4H8", "smiles": "C=C(C)C", "spin": "singlet"}], "run_times": ["search over shapes, conformers and spins, with the learned potential OrbMol-v2, 3 runs (12 to 57 atoms): 18 to 446 s each on 4 vCPUs (AMD EPYC, Intel Xeon).", "PBE0-D3(BJ) relaxations and vibrations, in the DFT code (57 atoms): 417 s on 32 vCPUs (AMD EPYC).", "single points in four functionals, with PBE0's charges and bond orders, in the DFT code, 2 runs (57 atoms): 286 to 308 s each on 32 vCPUs (AMD EPYC).", "PBE0-D3(BJ) relaxations and vibrations, in the DFT code (45 atoms): 445 s on 16 vCPUs (AMD EPYC).", "single points in four functionals, with PBE0's charges and bond orders, in the DFT code (45 atoms): 304 s on 16 vCPUs (AMD EPYC).", "PBE0-D3(BJ) relaxations and vibrations, in the DFT code (12 atoms): 16 s on 4 vCPUs (AMD EPYC).", "single points in four functionals, with PBE0's charges and bond orders, in the DFT code (12 atoms): 53 s on 4 vCPUs (AMD EPYC).", "search for the saddle point, with the learned potential OrbMol-v2 (57 atoms): 2,280 s on 4 vCPUs (AMD EPYC).", "PBE0-D3(BJ) saddle search and vibrations, in the DFT code (57 atoms): 436 s on 32 vCPUs (AMD EPYC)."]}